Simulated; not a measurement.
{"film": "amorphous InGaZnO₄ of low density (5.53 g/cm³)", "defect": "two added H, from a split H₂", "method": "Plane-wave PAW DFT in VASP 6.6.1, with the potentials In_d, Ga_d_GW, Zn, O and H, at 450 eV, in a periodic amorphous cell of about 72 metal atoms, made self-consistent at the one k-point (¼, ¼, ¼). Each run begins with a rough one in PBEsol, which in a charged cell gives a BRMIX warning, as it starts from neutral atoms. Every run is a single point at a structure that r²SCAN relaxed in our DFT code, in a cell that a learned potential had quenched. A defect's structure is a minimum from a search about one site. It needn't be the lowest there, nor its charge the stable one. The cell has one defect for about 100 O, and a uniform background cancels any charge. Its O are matched to the perfect film's by the least movement, which also names any vacant site, and a distance from the defect is from the nearest of that site and its H. r²SCAN and LAK are meta-GGAs, and HSE06 is a screened hybrid. A shift is a core electron's binding energy, as XPS sees it, less its element's mean in the perfect cell. An initial-state shift has no hole, and is that of the depth of r²SCAN's 1s level, for the metals too. A shift with the hole comes from the cost in total energy of taking an electron from one atom's O 1s, In 3d, Ga 2p or Zn 2p shell and out of the cell, while the valence electrons relax, without spin, and the atoms and the other core electrons are held. That cost less the 1s level's depth is set against its mean over eight O, or two atoms of that metal, drawn at random from the perfect cell, and the difference is added to the initial-state shift. A defect's cell is aligned with the perfect one on the levels of the half of the atoms that lie furthest from the defect. The atoms described are any hydroxyl's O, the nearest metal to any H on metal and, where electrons are trapped, the nearby metal or pair of metals whose spheres gain most s electrons in r²SCAN. Beside an H, those must also match the metals that hold the electrons in our DFT code. If that leaves no O or no metal, the most changed one is added, which is that within 4 Å whose 1s level the defect moves most, up or down. In, Ga and Zn count as bonded to O within 2.65, 2.35 and 2.5 Å, and to H within 2.45, 2.2 and 2.25, and H to O within 1.3.", "film's_making": "The film is modelled by 8 cubic, periodic and stoichiometric cells of 168 atoms, with no surface and no hydrogen of their own. A learned potential cooled each from a melt, at 10 K/ps from 1,900 to 700 K, in a swollen box that it then released, which left it less dense, with wider voids. r²SCAN relaxed the cells to zero pressure, though a cube keeps a shear stress of about 1 GPa, and aged them: it put a vacancy (neutral, and +2) or a proton at each O, or a hydride beside each metal atom, relaxed, undid that and relaxed again, and kept any form that was over 0.04 eV lower with no O–O or metal–metal bond. A wider search can still find lower ones. A sputtered or ALD film isn't made so, and its structure may differ.", "known_errors": "An initial-state shift can have the wrong sign beside a defect: in our first 450 or so defects, r²SCAN's hole added 0.4 to 1.0 eV at a hydroxyl, and took 0.3 to 1.0 eV from a metal with trapped electrons, 0.2 ± 0.1 from a hydride's metal and 0.1 ± 0.2 from an O beside a vacancy. Beside a charged defect that was alone, with no free carriers, the shifts would be roughly 0.2 eV higher for each positive charge and lower for each negative one, which can be 100% of them, and that isn't added. The few drawn atoms leave the zero of the shifts with a hole unsure by about 0.04 eV, or 8% of a shift of 0.5 eV. In five defects' cells, a cutoff of 600 eV or four k-points moved r²SCAN's shifts by at most 0.01 eV, or 2% of their mean size. Between gases, such shifts were within about 5% of those of PySCF with all electrons, though each metal had only two or three gases. No larger cell was tried, and no second code has repeated a film.", "lab_check": "Against hydroxyls' measured O 1s shifts in eight crystalline hydroxides and oxyhydroxides, r²SCAN's were 14% (0.16 eV) off on average, mostly too small, which passes our bar of 25%. LAK's and HSE06's were 12% off. In amorphous InGaZnO₄, ZnGa₂O₄ and ZnAl₂O₄, seven separations of O 1s from a metal's line, less the same in that metal's own oxide, were 92% (0.23 eV) off in r²SCAN, which misses that bar, though the sources themselves scatter by 0.1 to 0.3 eV. The shifts of metal–metal bonds in GaSe and InSe had the right sign and were 33% too small, but are too few for a test. No shift at a vacancy or a hydride was checked.", "series": "XPS shifts: split H₂ molecules in amorphous InGaZnO₄ of low density (5.53 g/cm³)", "cell": {"name": "cell 3, site 116", "atoms_with_no_defect": "In24 Ga24 Zn24 O96", "side_Å": 13.13, "film's_density_g/cm³": 5.53}, "charge": "0", "hydrogen_is": "one H on metal and a hydroxyl", "atoms_within_4_Å_of_the_defect_or_described_below,_by_their_numbers_in_this_cell,_xyz_in_Å": "H 168: 0.00 0.00 0.00; H 169: -2.75 1.78 -1.08; O 116: -0.88 0.31 0.32; O 104: 0.85 -0.86 -1.13; Zn 60: -1.09 1.84 -0.94; Zn 55: -3.38 3.09 -1.92; Zn 54: -0.70 -2.01 -0.91; Ga 45: -0.93 0.67 2.16; Ga 47: 2.35 -1.03 -0.07; O 120: 2.18 -0.19 1.55; O 97: -2.71 2.59 -3.72; O 167: -2.57 4.75 -1.35; O 135: -0.38 3.25 0.11; O 78: 0.21 1.80 -2.45; O 127: -5.34 3.49 -1.85; O 164: -0.79 -0.99 2.95; In 9: 0.90 -0.07 -3.10; O 80: 0.46 1.62 2.85; Ga 41: -1.57 4.65 0.17; Ga 35: 2.06 1.80 1.92; O 145: -5.31 2.42 1.00; O 100: -1.66 -3.00 0.34; O 162: 2.48 2.42 0.22; O 159: -2.68 1.18 2.35; Zn 64: -0.92 2.19 -4.07; Zn 53: -1.86 -2.28 2.05; In 1: -3.77 2.99 2.26; O 111: 2.54 -2.85 0.22; O 157: 3.73 -0.14 -0.94; O 114: -1.63 -2.07 -2.81; O 126: -2.80 4.65 1.54; Ga 37: -6.32 3.21 -0.35; Ga 33: -3.82 1.71 -4.86", "atoms": [{"line": "O 1s of atom 116", "is": "a hydroxyl's O", "neighbours_(and_how_many_O_each_metal_has)": "Ga at 1.88 Å (4 O), Zn at 2.00 Å (3 O); H at 0.983 Å", "from_the_defect_Å": 0.98, "in_the_perfect_film": "Ga at 1.85 Å (4 O), Zn at 1.87 Å (3 O), Zn at 1.97 Å (4 O)", "moved_from_there_Å": 0.59, "initial-state_shift_in_r²SCAN_eV": 0.42, "of_which_the_change_from_the_perfect_film_eV": 0.89, "shift_with_the_hole_eV": {"r²SCAN": 1.12, "LAK": 1.2, "HSE06": 1.12}}, {"line": "Zn 2p of atom 60", "is": "the nearest metal to an H on metal", "neighbours": "O at 1.89, 2.00 and 2.00 Å; H at 1.66 Å; nearest metal Zn at 2.79 Å", "from_the_defect_Å": 1.66, "in_the_perfect_film": "O at 1.87, 1.88 and 1.93 Å; nearest metal Ga at 3.03 Å", "moved_from_there_Å": 0.76, "initial-state_shift_in_r²SCAN_eV": 0.15, "of_which_the_change_from_the_perfect_film_eV": 0.07, "shift_with_the_hole_eV": {"r²SCAN": -0.07, "LAK": -0.13, "HSE06": -0.09}}], "other_atoms_within_4_Å": {"columns": "the atom (and its neighbours), its distance from the defect in Å, its initial-state shift in r²SCAN, and the change in that from the perfect film, in eV", "rows": ["O 104 (InGaZn) 1.65 0.28 0.41", "Zn 55 (3 O and 1 H, was 3 O) 1.68 0.04 -0.87", "Zn 54 (4 O) 2.32 0.13 0.50", "Ga 45 (4 O) 2.45 -0.34 0.34", "Ga 47 (4 O) 2.57 0.10 0.15", "O 120 (Ga3) 2.68 -0.14 0.01", "O 97 (GaZn2) 2.76 -0.22 -0.57", "O 167 (GaZn2) 2.99 -0.67 -0.53", "O 135 (InGaZn) 3.03 -0.78 -0.31", "O 78 (InZn3) 3.05 0.27 0.15", "O 127 (GaZn2) 3.21 0.00 0.32", "O 164 (GaZn2) 3.21 -0.29 0.31", "In 9 (5 O) 3.23 0.24 0.33", "O 80 (Ga2Zn) 3.31 -0.34 -0.08", "Ga 41 (4 O) 3.34 -0.69 -0.33", "Ga 35 (5 O) 3.34 -0.24 -0.02", "O 145 (InGaZn) 3.37 -0.19 0.07", "O 100 (GaZn2) 3.44 -0.19 0.27", "O 162 (InGa2) 3.47 -0.01 -0.12", "O 159 (InGaZn) 3.48 -0.07 0.18", "Zn 64 (4 O, was 5 O) 3.52 0.06 0.06", "Zn 53 (4 O) 3.58 -0.19 0.22", "In 1 (5 O) 3.69 -0.14 0.01", "O 111 (InGa2) 3.82 0.27 0.06", "O 157 (InGa2) 3.85 0.31 0.07", "O 114 (GaZn3) 3.85 0.61 0.12", "O 126 (In2Ga) 3.88 -0.23 -0.18", "Ga 37 (4 O) 3.92 -0.09 0.25", "Ga 33 (4 O) 3.93 -0.01 -0.16"]}, "initial-state_shifts_in_r²SCAN_of_the_cell's_95_O_other_than_a_hydroxyl's": {"mean_change_from_the_perfect_film_of_the_17_within_4_Å_eV": 0.01, "greatest_eV": {"here": 0.81, "at_the_same_sites_in_the_perfect_film": 0.8}, "number_over_+0.8_eV": {"here": 1, "at_the_same_sites_in_the_perfect_film": 1}}, "mean_seconds_for_one_hole_on_16_vCPUs,_with_the_last_two_starting_from_r²SCAN's_orbitals": {"the start in PBEsol": 352, "r²SCAN": 570, "LAK": 610, "HSE06": 3323}, "run_times": ["r²SCAN ground state, with core levels and field gradients, in VASP, 2 runs (168 to 170 atoms): 612 to 896 s each on 16 vCPUs (AMD EPYC).", "single points with a core hole in r²SCAN, then LAK, then HSE06, in VASP, 2 runs (170 atoms): 3,749 to 5,965 s each on 16 vCPUs (AMD EPYC).", "LAK ground state, with core levels and field gradients, in VASP (170 atoms): 506 s on 16 vCPUs (Intel Xeon).", "HSE06 ground state, with core levels and field gradients, in VASP (170 atoms): 3,350 s on 16 vCPUs (Intel Xeon)."]}